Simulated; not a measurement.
{"formula": "CaRh3As2", "space_group": "C2/m", "property": "orbital make-up of the electronic states", "method": {"name": "r²SCAN, with Löwdin's projections of the states", "program": "our DFT code", "known_error": "In our tests on 61 crystals, our DFT code and VASP agreed within 0.05 eV on a centre and 1 point on a share nine times in ten, but another choice of orbitals often changes a share by 10 to 60% of itself, and typically moves a centre by 0.1 eV, or by 0.3 for an early metal's d and 0.7 for a metal's p."}, "notes": ["Our DFT code projects the states on free atoms' orbitals, made orthogonal by Löwdin's method, and our own script averages over energy, so counts and shares are approximate.", "A shell's centre is the mean energy of the middle 80% of its filled states, over all its element's atoms, and its marks are the means around their 10% and 90% points. Its count includes its share of the bonds, so a formally empty shell has one too.", "Energies are from the Fermi level, and states are counted down to −12 eV, or −17 for As 4s and As 4p. A shell may have gaps between its marks, so its centre is a mean and needn't be a level. Weight in a distant band can pull a mark far out, and the centre too.", "Densities of states are of both spins, and are converged to about 5%, except beside narrow peaks and in dips. Those at the Fermi level are averaged over about 0.1 eV, so beside a steep edge they take in its tail.", "The rest of the states lies in shells that aren't named, such as most elements' outer s, or in no orbital, as between the atoms. Most metals' empty p shells aren't projected on, so their neighbours' counts and shares take in part of that weight.", "The empty d shell of Ca is projected on for the shares, and not for the counts.", "The d shell of Ca is wide enough to take in part of the neighbours' states, so its weight at the Fermi level can be too high."], "structure": {"cell": {"a": 16.21, "b": 3.97, "c": 9.859, "beta": 107.42}, "sites": [["Ca", "2a", 0, 0, 0], ["Ca", "4i", 0.1596, 0, 0.7002], ["Rh", "2d", 0, 0.5, 0.5], ["Rh", "4i", 0.0381, 0, 0.3228], ["Rh", "4i", 0.2171, 0, 0.3963], ["Rh", "4i", 0.319, 0, 0.0384], ["Rh", "4i", 0.3751, 0, 0.7913], ["As", "4i", 0.194, 0, 0.1303], ["As", "4i", 0.362, 0, 0.5437], ["As", "4i", 0.4595, 0, 0.218]], "relaxed_in": "r²SCAN", "starting_structure": "a calculated one from the Alexandria database"}, "values": {"filled_shells": {"Rh 4d": {"electrons_per_atom": 8.4, "centre_eV": -2.64, "lower_mark_eV": -5.2, "upper_mark_eV": -0.9}, "As 4s": {"electrons_per_atom": 1.6, "centre_eV": -12.11, "lower_mark_eV": -13.0, "upper_mark_eV": -7.4}, "As 4p": {"electrons_per_atom": 3.6, "centre_eV": -4.46, "lower_mark_eV": -6.3, "upper_mark_eV": -1.2}}, "states_at_the_fermi_level_per_eV_per_atom": 0.38, "mean_states_per_eV_per_atom_in_ranges_from_the_fermi_level": {"−1.5 to 0 eV": 0.88, "−0.3 to 0 eV": 0.4, "0 to 0.3 eV": 0.4, "0 to 1.5 eV": 0.43}, "shares_at_the_fermi_level_percent": {"Rh 4d": 62, "As 4p": 22, "Ca 3d": 7, "As 4s": 2, "the rest": 7}, "states_at_the_fermi_level_per_eV_per_atom_of_its_element": {"Ca 3d": 0.16, "Rh 4d": 0.47, "As 4s": 0.019, "As 4p": 0.25}}, "ground_state": {"method": "r²SCAN", "program": "our DFT code", "energy_above_hull_meV_per_atom": 21, "magnetic_order": "none"}, "notes_on_the_results": {"notes": ["Within 1.5 eV of the Fermi level the density of states, per eV and atom and averaged over about 0.1 eV, is highest (1.54) at −1.30 eV. Within 1.5 eV of the Fermi level it is lowest (0.27) at +0.45 eV."]}, "run_times": {"this_property": ["Our DFT code, r²SCAN single point with density of states, 2 runs (18 atoms, 324 k-points, 2,023-point k-mesh for the density of states): 2.0 to 2.3 min each on 16 vCPUs (AMD EPYC).", "Of these, the runs added for the analysis of the shells (methods run: r²SCAN) used 31 vCPU-minutes.", "Of these, the runs added for the analysis of the Fermi level (methods run: r²SCAN) used 36 vCPU-minutes.", "A calculation may also rest on runs that weren't added for it."]}}